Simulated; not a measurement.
{"subject": "ZnTe with I on 1.56% of the Te sites (2.8×10²⁰ cm⁻³)", "series": ["Dopants on 1.56% of the Te sites of ZnTe (2.8×10²⁰ cm⁻³)", "I on Te in ZnTe"], "host": {"name": "ZnTe", "space_group": "F-43m", "conventional_vectors_ang": {"a": [6.081, 0.0, 0.0], "b": [0.0, 6.081, 0.0], "c": [0.0, 0.0, 6.081]}, "about": "Its lattice was relaxed beforehand in our DFT code, with r²SCAN+rVV10.", "conduction_edge_at": "Γ", "valence_edge_at": "Γ"}, "cell": {"about": "One neutral dopant in a periodic cell with the undoped lattice, so the dopants form an ordered array, all of them substitutional, with no pairs, clusters or compensating defects. It doesn't show whether so much can be dissolved, or how much of it would be active in a real sample. In particular, one neutral dopant can't form a negative DX centre by taking another's electron.", "formula": "Zn64Te63I", "nearest_dopants_apart_ang": 17.2, "vectors_ang": [[0.0, 12.163, 12.163], [12.163, 0.0, 12.163], [12.163, 12.163, 0.0]]}, "structure": {"method": "r²SCAN in VASP 6.6.1 (our patched build), on a k-mesh of 3×3×3, through Γ, with our own optimiser. PBEsol first relaxed 6 starts with no symmetry in a cell of 64 atoms: the dopant on its site, with its neighbours moved out or in, with a bond broken in either of two ways, and shaken. r²SCAN then relaxed the lowest few there, each with the symmetry that it nearly had, and the best once more with no symmetry and a bond stretched. The lowest, and up to three others that might be lower at this concentration, were then relaxed in this cell. A form with less symmetry is taken only if it's lower by about 0.03 eV. In r²SCAN, a dopant whose valence differs from the replaced atom's began with a moment, and unless one is given lost it, or was lower without it. A hybrid's own relaxation, which wasn't run, might trap a carrier that this leaves free.", "site": "Te site, beside 4 Zn", "point_group": "-43m", "keeps_the_site's_symmetry": true, "dopant's_move_ang": 0.0, "bonds_ang": ["Zn 2.849", "Zn 2.849", "Zn 2.849", "Zn 2.849"], "the_replaced_atom's_bonds_ang": ["Zn 2.633", "Zn 2.633", "Zn 2.633", "Zn 2.633"], "atoms_near_the_dopant_ang": ["I 0.000 0.000 0.000", "Zn -1.645 1.645 1.645", "Zn 1.645 -1.645 1.645", "Zn -1.645 -1.645 -1.645", "Zn 1.645 1.645 -1.645"]}, "lattice_strain": {"no_result": "It's left out, as this cell's k-mesh is too coarse. "}, "bands": {"method": "Each method is a self-consistent run in VASP 6.6.1 (our patched build) on the structure above, with a Gaussian smearing of 0.08 eV and no spin–orbit coupling. Our own script unfolds its orbitals by projecting them on the host's Bloch states. A doped cell's band edge is where most of the weight of the host's edge state has gone, so the dopant's own states may lie in the gap beyond it. Where the dopant splits degenerate states, an edge or valley is the mean of those that fold onto one k-point of the cell. Changes are from the same cell with no dopant, and an edge's own shift is against the mean potential at the cores of the host's atoms beyond the dopant's neighbours. A share on an atom is that of the weight within all the atoms' spheres. Carriers count as free where over half of their orbital (or 35%, if that gives a whole number of them) lies on the host's few states nearest the edge, or nearly all on its nearest dozen, and the edge itself holds some. Two filled orbitals that share one such state evenly count as one. The plane waves reach 430 eV, with the PAW files I_GW, Te_GW and Zn_GW. The undoped host's Fermi surface for that many carriers comes from fine k-meshes of its primitive cell, in the same method, at 0 K, and gives the rigid bands' values. The unfolded band's shift and slope at 4 pairs of k-points then give the values with the dopant, and those with the same carriers in a uniform background in its place. Those points lie away from the array's Bragg planes, on HSE06's surface for the nearest of 0.5, 1, 2 or 3 carriers in the cell. An ordered array also slows an orbital just by mixing in the host's states that it folds nearby, as a random alloy wouldn't. So the slope is divided by that which the same mixture of up to 14 of the nearest would have in the rigid bands. The Fermi level and the edges keep the array's repulsion between those states, except among nearly level ones, whose mean is taken. The optical mass is ne²/ε₀ωp², with ωp unscreened, so a measured plasma edge lies lower by about √ε∞. It has no enhancement by phonons. None of these functionals has the carriers' dynamical screening, which narrows a real doped crystal's gap, and only the hybrid has part of their exchange. The absorption edge is the lowest vertical transition that the carriers don't block, whether or not it's allowed, with no excitons or band tails. The band that holds no carriers is taken to shift as its edge does. The array folds host states near the conduction edge onto each other, and the dopant's self-consistent potential mixes them. The scattering potential is the root-mean-square matrix element between those that first become nearly level, about 0.42 eV from the edge and 0.90 Å⁻¹ apart, times the cell's volume. Where a second band is nearly level at the same wavevector, the mean includes the element with it too, which may be zero by symmetry. In the Born approximation the rate of scattering between them goes as its square. It isn't a mobility, and says nothing of scattering between other states. It's left out where the dopant mixes them strongly with further levels.", "known_error": "The masses missed our check against measured plasma energies: for 10 pairs of host and dopant, HSE06's median error was 32%, and the meta-GGAs' 19 to 34%. In HSE06, Mo in In₂O₃ got no mass, and counts as a miss. P in Ge was within 1%, Sn in In₂O₃ about 10% too light, C in GaAs 45% too heavy, and Nb in SrTiO₃ 65% too light. Two labs' masses for Al in ZnO themselves differ by a factor of 1.8. The rise of the absorption edge, or of the Fermi level over the valence edge, missed our check: for 10 donors in oxides and GaN, HSE06's was always above the measured one, by a median of 0.24 eV, or 82%, and the meta-GGAs' by 0.23 to 0.29 eV. It had the right order in 39 of the 41 pairs of one lab's samples that differ by over 0.05 eV. The gap's narrowing by carriers missed our check: for Si in β-Ga₂O₃ and Zn in GaAs, HSE06 gave only about 12% of that inferred from measurements, and the meta-GGAs about 5%. In our tests on F in ZnO and Al in Si, a cutoff of 620 eV with finer grids moved the meta-GGAs' change of gap, Fermi level and mass by at most 1%. For Al in 54 atoms of Si, a finer k-mesh moved HSE06's by 3%, 1% and under 1%. The array's shape matters. For 147 dopants in two shapes of cell, scaled to one concentration, r²SCAN's change of gap differed by a median of 0.012 eV (28% of it), and for one in ten by over 0.04 eV, or more than its own size. Between two shapes of cell, for 120 donors and acceptors in r²SCAN, the dopant's effect on the Fermi level differed by a median of 0.006 eV (2% of its depth), and for one in ten by over 0.04 eV (9%). Its effect on the mass differed by under 4% of the mass for nine in ten. ", "r²SCAN, a meta-GGA": {"k_mesh": "3×3×3, through Γ", "spin": "It was run without spin.", "outcome": "Each dopant gives 1 free electron to the host's conduction band, or 2.8×10²⁰ cm⁻³.", "undoped_gap_eV": 1.861, "gap_change_eV": -0.014, "conduction_edge": {"shift_eV": -0.041, "weight_kept_percent": 98, "on_the_dopant_percent": 1.0}, "valence_edge": {"shift_eV": -0.026, "weight_kept_percent": 98, "on_the_dopant_percent": 0.4}, "next_valleys": [{"band": "conduction", "at": "L", "from_the_edge_when_undoped_eV": 0.355, "change_eV": 0.005}], "free_electrons": {"with_the_dopant": {"fermi_level_above_the_conduction_edge_eV": 0.49, "fermi_level_above_the_valence_edge_eV": 2.337, "absorption_edge's_rise_eV": 0.508, "optical_mass_in_electron_masses": 0.236, "unscreened_plasma_energy_eV": 1.27}, "undoped_in_a_uniform_background": {"gap_change_eV": -0.004, "fermi_level_above_the_conduction_edge_eV": 0.485, "absorption_edge's_rise_eV": 0.513, "optical_mass_in_electron_masses": 0.23, "unscreened_plasma_energy_eV": 1.29}, "undoped_with_rigid_bands": {"fermi_level_above_the_conduction_edge_eV": 0.485, "absorption_edge's_rise_eV": 0.517, "optical_mass_in_electron_masses": 0.23, "unscreened_plasma_energy_eV": 1.29, "states_at_the_fermi_level_per_eV_cm3": 2.6e+21}, "rigid_bands'_change_with_spin_orbit_coupling": {"fermi_level's_depth_eV": -0.003, "optical_mass_percent": 1}}, "band_at_the_fermi_surface": {"slope_over_the_undoped_band's": 0.98, "at_each_pair_of_k_points": [0.98, 0.98, 0.98, 0.97], "with_only_the_seven_nearest_put_down_to_the_array": 0.97, "with_the_array's_own_slowing": 0.95, "weight_kept_percent": 98, "on_the_dopant_percent": 1.5, "mostly_in_its_shell": "s", "on_the_replaced_atom_when_undoped_percent": 0.7}, "scattering_potential_for_electrons_eV_ang3": 100.0}, "TASK, a meta-GGA made for band gaps": {"k_mesh": "3×3×3, through Γ", "spin": "It was run without spin.", "outcome": "Each dopant gives 1 free electron to the host's conduction band, or 2.8×10²⁰ cm⁻³.", "undoped_gap_eV": 2.624, "gap_change_eV": -0.02, "conduction_edge": {"shift_eV": -0.049, "weight_kept_percent": 97, "on_the_dopant_percent": 1.1}, "valence_edge": {"shift_eV": -0.029, "weight_kept_percent": 98, "on_the_dopant_percent": 0.3}, "next_valleys": [{"band": "conduction", "at": "L", "from_the_edge_when_undoped_eV": 0.262, "change_eV": 0.007}], "free_electrons": {"with_the_dopant": {"fermi_level_above_the_conduction_edge_eV": 0.395, "fermi_level_above_the_valence_edge_eV": 2.999, "absorption_edge's_rise_eV": 0.407, "optical_mass_in_electron_masses": 0.255, "unscreened_plasma_energy_eV": 1.22}, "undoped_in_a_uniform_background": {"gap_change_eV": -0.006, "fermi_level_above_the_conduction_edge_eV": 0.389, "absorption_edge's_rise_eV": 0.414, "optical_mass_in_electron_masses": 0.249, "unscreened_plasma_energy_eV": 1.24}, "undoped_with_rigid_bands": {"fermi_level_above_the_conduction_edge_eV": 0.389, "absorption_edge's_rise_eV": 0.42, "optical_mass_in_electron_masses": 0.249, "unscreened_plasma_energy_eV": 1.24, "states_at_the_fermi_level_per_eV_cm3": 2.8e+21}}, "band_at_the_fermi_surface": {"slope_over_the_undoped_band's": 0.98, "at_each_pair_of_k_points": [0.98, 0.98, 0.98, 0.97], "with_only_the_seven_nearest_put_down_to_the_array": 0.97, "with_the_array's_own_slowing": 0.95, "weight_kept_percent": 98, "on_the_dopant_percent": 1.3, "mostly_in_its_shell": "s", "on_the_replaced_atom_when_undoped_percent": 0.7}, "scattering_potential_for_electrons_eV_ang3": 100.0}, "LAK, a meta-GGA made for gaps and bonding": {"k_mesh": "3×3×3, through Γ", "spin": "It was run without spin.", "outcome": "Each dopant gives 1 free electron to the host's conduction band, or 2.8×10²⁰ cm⁻³.", "undoped_gap_eV": 2.135, "gap_change_eV": -0.021, "conduction_edge": {"shift_eV": -0.045, "weight_kept_percent": 96, "on_the_dopant_percent": 1.3}, "valence_edge": {"shift_eV": -0.025, "weight_kept_percent": 98, "on_the_dopant_percent": 0.3}, "next_valleys": [{"band": "conduction", "at": "L", "from_the_edge_when_undoped_eV": 0.255, "change_eV": 0.01}], "free_electrons": {"with_the_dopant": {"fermi_level_above_the_conduction_edge_eV": 0.404, "fermi_level_above_the_valence_edge_eV": 2.519, "absorption_edge's_rise_eV": 0.411, "optical_mass_in_electron_masses": 0.238, "unscreened_plasma_energy_eV": 1.27}, "undoped_in_a_uniform_background": {"gap_change_eV": -0.003, "fermi_level_above_the_conduction_edge_eV": 0.395, "absorption_edge's_rise_eV": 0.419, "optical_mass_in_electron_masses": 0.232, "unscreened_plasma_energy_eV": 1.28}, "undoped_with_rigid_bands": {"fermi_level_above_the_conduction_edge_eV": 0.395, "absorption_edge's_rise_eV": 0.422, "optical_mass_in_electron_masses": 0.232, "unscreened_plasma_energy_eV": 1.28, "states_at_the_fermi_level_per_eV_cm3": 2.6e+21}}, "band_at_the_fermi_surface": {"slope_over_the_undoped_band's": 0.98, "at_each_pair_of_k_points": [0.98, 0.98, 0.98, 0.96], "with_only_the_seven_nearest_put_down_to_the_array": 0.98, "with_the_array's_own_slowing": 0.98, "weight_kept_percent": 97, "on_the_dopant_percent": 1.3, "mostly_in_its_shell": "s", "on_the_replaced_atom_when_undoped_percent": 0.7}, "scattering_potential_for_electrons_eV_ang3": 110.0}, "no_result": {"HSE06": "It wasn't run in this cell."}, "agreement": "The methods agree on the number of free carriers. At the undoped lattice the gap narrows in r²SCAN, TASK and LAK. Against the rigid bands', the optical mass changes by no more than 8% in r²SCAN, TASK and LAK."}, "run_times": ["PBEsol relaxation of a doped cell in VASP, 6 runs (64 atoms): 238 to 583 s each on 16 vCPUs (AMD EPYC, Intel Xeon).", "r²SCAN relaxation of a doped cell in VASP, 3 runs (64 to 128 atoms): 1,655 to 9,540 s each on 32 vCPUs (AMD EPYC, Intel Xeon).", "r²SCAN bands of the doped cell in VASP (128 atoms): 5,348 s on 32 vCPUs (Intel Xeon).", "r²SCAN bands of the undoped cell in VASP (128 atoms): 5,258 s on 32 vCPUs (AMD EPYC).", "r²SCAN bands of the undoped cell with carriers in a uniform background in VASP (128 atoms): 2,907 s on 32 vCPUs (AMD EPYC).", "TASK bands of the doped cell in VASP (128 atoms): 4,523 s on 32 vCPUs (Intel Xeon).", "TASK bands of the undoped cell in VASP (128 atoms): 9,992 s on 32 vCPUs (Intel Xeon).", "TASK bands of the undoped cell with carriers in a uniform background in VASP (128 atoms): 18,402 s on 32 vCPUs (AMD EPYC).", "LAK bands of the doped cell in VASP (128 atoms): 4,393 s on 32 vCPUs (AMD EPYC).", "LAK bands of the undoped cell in VASP (128 atoms): 4,980 s on 32 vCPUs (AMD EPYC).", "LAK bands of the undoped cell with carriers in a uniform background in VASP (128 atoms): 4,039 s on 32 vCPUs (Intel Xeon).", "r²SCAN stress of the doped cell in VASP (128 atoms): 4,439 s on 60 vCPUs (Intel Xeon).", "r²SCAN stress of the undoped cell in VASP (128 atoms): 4,585 s on 60 vCPUs (Intel Xeon)."]}